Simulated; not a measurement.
{"formula": "PbNbS2", "space_group": "P6_3/mmc", "property": "Bader charges", "method": {"name": "r²SCAN, with Bader's analysis of the density", "program": "our DFT code", "known_error": "In our tests on over 100 crystals, our DFT code's and VASP's mean charges of an element differed by 0.01 e in the median, and by about 0.3 e at most, in perchlorates, where our DFT code's match a calculation with all the electrons."}, "notes": ["A Bader charge is not an oxidation state: in a salt it's usually smaller, and in an alloy it also counts how the atoms share the space.", "Our own script averages the atoms' charges, and gives any maximum of the density on a bond between two like atoms of a non-metal or metalloid to those atoms.", "Electrons between the atoms, as in an electride, count as an atom's unless the density has a maximum there.", "The values leave out spin–orbit coupling."], "structure": {"cell": {"a": 3.379, "c": 17.85}, "sites": [["Pb", "2a", 0, 0, 0], ["Nb", "2c", "1/3", "2/3", 0.25], ["S", "4e", 0, 0, 0.1639]], "relaxed_in": "r²SCAN", "starting_structure": "a calculated one from the Materials Project"}, "values": {"mean_charges_e": {"Pb": 0.39, "Nb": 1.61, "S": -1.0}, "mean_basin_volumes_Å3": {"Pb": 29.6, "Nb": 13.2, "S": 22.8}}, "ground_state": {"method": "r²SCAN", "program": "our DFT code", "energy_above_hull_meV_per_atom": 0, "magnetic_order": "none"}, "notes_on_the_results": {"notes": ["The remaining notes are on the crystal's structure and ground state.", "Spin–orbit coupling takes the ground state's density of states at the Fermi level from 0.30 to 0.43 per eV per atom."]}, "run_times": {"this_property": ["Our DFT code, r²SCAN single point with Bader charges (8 atoms, 675 k-points): 11 s on 4 vCPUs (AMD EPYC)."]}}